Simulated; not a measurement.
{"formula": "Rb2Pt3S4", "space_group": "Fmmm", "property": "point defect", "of": {"defect": "interstitial Rb"}, "method": {"name": "r²SCAN+rVV10 supercell at one k-point, searched from several starting structures in PBEsol, corrected for its size, and set against HSE06's band edges", "program": "VASP 6.6.1, with our DFT code for the band edges and the permittivity, and pydefect 0.10.1 for the correction"}, "notes": ["Charges from +1 to −1 were calculated, in a supercell of 54 atoms whose images lie 10.9 Å apart. There, at one mean-value k-point, away from Γ, VASP relaxed six defect structures with PBEsol, and then, with r²SCAN+rVV10, the best at each charge that the defect held. A relaxation stops, often at its first step in the second functional, once it is predicted to gain under 4 meV more in the first or 8 meV in the second, and that gain is counted. One that runs out of steps may have up to 50 meV left. The size correction (after Kumagai and Oba) uses a static permittivity of 6.9 to 10.1 by axis.", "Only its likeliest places were calculated, so a lower one may have been missed. Only the nearest neighbours are listed, so longer bonds may be left out.", "The remaining notes are on the crystal's structure and ground state.", "The gap in r²SCAN+rVV10 is typically 20 to 30% too narrow, by our tests."], "caution": "Some of these results are doubtful; see the notes after them.", "structure": {"cell": {"a": 6.344, "b": 10.894, "c": 12.715}, "sites": [["Rb", "8i", 0, 0, 0.3479], ["Pt", "4a", 0, 0, 0], ["Pt", "8e", 0.25, 0.25, 0], ["S", "16m", 0, 0.1671, 0.1172]], "relaxed_in": "r²SCAN+rVV10", "starting_structure": "a measured one from the Crystallography Open Database"}, "values": {"stable_charges": null, "transition_levels": null, "formation_energy_with_fermi_level_at_valence_band_top_eV": null, "formation_energy_with_fermi_level_in_mid_gap_eV": null}, "ground_state": {"method": "r²SCAN+rVV10", "program": "our DFT code", "energy_above_hull_meV_per_atom": 16, "magnetic_order": "none"}, "notes_on_the_results": {"notes": ["The band edges are HSE06's, by our DFT code, 2.4 eV apart. Aligned by the mean electrostatic potential, HSE06's valence-band top lies 0.49 eV below r²SCAN+rVV10's, and its conduction-band bottom 0.35 eV above r²SCAN+rVV10's, whose gap is 1.53 eV with the supercell's settings. These values leave out spin–orbit coupling, which narrows the ground state's gap by 0.02 eV. Unless it is said below, a deep level stays put while those edges move, so its depth changes by that edge's shift.", "The defect's levels aren't settled, since at a charge of −1 the whole cell rearranged. Started from the same rearrangement, the perfect supercell gains nothing that matters in PBEsol, so the rearrangement is the defect's own, and reaches too far for this cell.", "The study goes on without counting those runs of the defect, so none of the numbers below is settled. That leaves no calculated state at a charge of −1, though one there may be stable. It may lie far lower, so any formation energy below may be far too high, and any charge beyond those that were calculated is a guess. As the Fermi level rises through the gap, the defect's charge goes from +1 to 0. (+1/0) lies 1.84 eV above the valence-band top and 0.53 eV below the conduction-band bottom: its electron traps itself on a single Pt (one with 4 S neighbours). That comes from the closed shell's own orbital, counted from the band edge, which avoids the self-interaction that spreads such a carrier. This level moves with that edge, so HSE06's shift is no part of its depth. In our tests an electron that spreads this far over its neighbours came out up to 1 eV deeper than in HSE06, where that charge often wasn't stable.", "At a charge of +1, it has 4 S at 2.79 to 3.10 Å and 2 Rb at 3.10 Å. At a charge of 0 the defect has the trapped electron. 41% of its orbital is on one Pt, with 31% in all on four S nearby. The Pt's 4 bonds to S, of 2.35 to 2.38 Å, lengthen by between 0.06 and 0.15 Å.", "Formation energy, not settled: 3.05 eV with the Fermi level in mid-gap (1.87 eV at the valence-band top and 3.71 eV at the conduction-band bottom), under the conditions of growth that favour the defect most, with a chemical potential, counted from the element at 0 K, of −1.73 eV for Rb, in equilibrium with elemental Pt, solid PtS from the Materials Project and solid Rb₂PtS₂ from the Materials Project. Under the conditions that favour it least, it costs 0.07 eV more. These energies put the crystal 16 meV per atom above its competing phases of other formulas, which is within the functional's error, so it is taken as level with them, which narrows the chemical potentials' range or fixes them.", "At a charge of 0 the defect can capture a hole from the valence-band top, which frees 1.84 eV. Its luminescence isn't settled, since its levels aren't, so these numbers are only for information. The atoms then move, by 3.1 amu^½ Å in mass-weighted distance, and give 0.31 eV to phonons, so the emission peaks at 1.53 eV. Of that relaxation, 0.06 eV is the correction for the cell's size, mostly for the ions' polarisation beyond it. The motion and its forces are only those within the cell. By the forces that set off that motion, the phonons' mean energy is 32 meV, and so the Huang–Rhys factor is 9.5. That makes the band 0.23 eV wide at half its height in the cold, and 0.32 eV at 300 K. The two states' parabolas cross 1.9 eV up, which is the classical barrier to capture without light. Any error in HSE06's gap passes into these energies.", "At a charge of −1 at least one starting structure didn't settle, or rearranged the whole cell, and is left out.", "Another form of this crystal is 1 meV per atom lower, so this one may be unstable to a distortion that this supercell can't hold."], "on_the_method": {"known_error": "This sort of defect wasn't checked systematically, but donors' levels deeper than 0.1 eV were 0.4 eV from measured ones on average, and anion vacancies' 0.6 eV; formation energies were 0.5 eV off for Schottky and Frenkel pairs, nearly all in halides, and a like calculation of neutral oxygen vacancies was 0.8 eV off."}}, "run_times": {"this_property": ["Our DFT code, r²SCAN single point, 2 runs (9 atoms): 6 s (45 k-points) and 10 s (180 k-points) on 4 vCPUs (AMD EPYC).", "Our DFT code, r²SCAN single point with band energies, 3 runs (9 atoms, 45 k-points): from 6 s (bands at 15 k-points) to 13 s (bands at 60 k-points) on 4 vCPUs (AMD EPYC), summing to 27 s.", "Our DFT code, HSE06 single point with band energies (9 atoms, 45 k-points, bands at 6 k-points): 73 s on 16 vCPUs (Intel Xeon).", "Our DFT code, r²SCAN single point with band energies (9 atoms, 5×5×5 k-mesh, bands at 4 k-points): 12 s on 4 vCPUs (Intel Xeon).", "Our DFT code, r²SCAN DFPT Γ-point phonons, permittivity and Born charges with their ground state (9 atoms, 105 k-points, further k-points of its own for the field's response): 27 s on 16 vCPUs (AMD EPYC).", "pydefect, finite-size charge corrections, 11 runs: 2 to 5 s each on 4 vCPUs (AMD EPYC), summing to 33 s.", "Its runs, timed or not, include those on the perfect crystal, and any on an element, but not those behind its hull of competing phases."]}}